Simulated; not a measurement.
{"formula": "Pd4Pt", "space_group": "I4/m", "property": "relaxed structure and formation energy", "method": {"name": "r²SCAN", "program": "dft", "known_error": "On alloys and other crystals with few anions or none in our tests, it missed measured formation enthalpies by 0.05 eV per atom and volumes by 1.5% on average. Its competing phases and elements may have used any of our builds. Put on one zero, their energies agreed within 0.13 meV per atom in nine of ten, but about one magnetic run in fifty ended in another state."}, "notes": ["A learned potential took the relaxation's first steps, and DFT finished it. No distortion of lower symmetry was looked for, except any that an order of spins or orbitals brings, so the crystal may be unstable against one.", "The values with spin–orbit coupling rest on a further run, with no atom moved and the spins started along c. All the others leave it out.", "The hull is built from a list of measured and predicted phases of these elements, in the same method. Most of those were relaxed by a learned potential and then loosely by DFT, which in a few left the potential's cell as it was.", "In our tests the cohesive energies of 22 transition metals missed by 0.4 eV per atom on average, and a compound carries its elements' errors in proportion.", "The states at the Fermi level are averaged over about 0.1 eV.", "The formation energy is relative to fcc Pd (ferromagnetic in r²SCAN, unlike the real metal; the moments lower that metal by about 10 meV per Pd atom) and fcc Pt.", "The magnetic orders were compared without spin–orbit coupling, which is strong on Pt, and can change which is lowest.", "r²SCAN can give a metal moments that are too large, or that the real one lacks, and can choose the wrong order."], "caution": "Some of these results are doubtful; see the notes after them.", "values": {"formation_energy_eV_per_atom": -0.018, "energy_above_hull_meV_per_atom": 4, "cohesive_energy_eV_per_atom": 4.43, "band_gap_eV": 0.0, "states_at_fermi_level_per_eV_per_atom": 1.29, "unenhanced_sommerfeld_coefficient_mJ_per_K2_per_mol_of_atoms": 3.04, "density_g_per_cm3": 13.73, "volume_Å3_per_atom": 15.02, "magnetic_order": "ferromagnetic", "kind_of_order_is_decided_in_this_method": true, "net_moment_μB_per_formula_unit": 2.19, "formation_energy_with_spin_orbit_eV_per_atom": -0.02, "band_gap_with_spin_orbit_eV": 0.0, "states_at_fermi_level_with_spin_orbit_per_eV_per_atom": 1.59, "dimensions_of_bonding": 3, "is_polar": false, "nearest_neighbours_Å": {"Pd–Pd": 2.76, "Pd–Pt": 2.77}, "neighbours": {"Pd": "9 Pd (2 at 2.76, 2 at 2.77 and 5 at 2.78 Å) and 3 Pt at 2.77 Å [cuboctahedron]", "Pt": "12 Pd at 2.77 Å [cuboctahedron]"}, "shortest_distances_of_other_pairs_Å": {"Pt–Pt": 3.92}, "lowest_mixture_of_other_formulas": [{"formula": "Pd3Pt", "space_group": "Cmmm", "share_of_atoms": 0.6, "formation_energy_eV_per_atom": -0.026, "structure_is_by_analogy": true}, {"formula": "Pd7Pt", "space_group": "Fm-3m", "share_of_atoms": 0.4, "formation_energy_eV_per_atom": -0.015, "structure_is_from": "Alexandria"}], "energy_above_that_mixture_meV_per_atom": 4}, "structure": {"cell": {"a": 6.19, "c": 3.92}, "sites": [["Pd", "8h", 0.2009, 0.3997, 0], ["Pt", "2a", 0, 0, 0]], "relaxed_in": "r²SCAN", "before_relaxation": {"source": "a calculated one from the Alexandria database", "space_group": "I4/m", "cell": {"a": 6.242, "c": 3.957}, "sites": [["Pd", "8h", 0.2011, 0.3998, 0], ["Pt", "2a", 0, 0, 0]]}}, "notes_on_the_results": {"notes": ["Learned potentials relaxed some other structures of this formula and put them higher, and DFT didn't calculate them, so one may still be lower. The nearest is in space group R-3m, and is estimated to lie about 5 meV per atom higher.", "The relaxed crystal is itself among the listed phases, one from Alexandria.", "Spin–orbit coupling's change in the states at the Fermi level is so large that it may come from a sharp peak in the density of states, and is then unreliable."]}, "run_times": {"relaxation_and_ground_state": ["The learned potential PET-MAD, first guess at the structure, which DFT may not use (5 atoms): 14 s on 4 vCPUs (AMD EPYC).", "r²SCAN single point, 13 runs: from 6 s (5 atoms, 384 k-points, light settings) to 22 s (5 atoms, 1,215 k-points, spin-polarised) on 4 vCPUs, summing to 3.1 min.", "r²SCAN single point (20 atoms, 96 k-points, spin-polarised, light settings): 26 s on 16 vCPUs (AMD EPYC).", "r²SCAN relaxation, 2 runs (5 atoms): 9 s (500 k-points, spin-polarised, 4 steps) and 10 s (1,215 k-points, 5 steps) on 16 vCPUs (AMD EPYC).", "r²SCAN single point with band energies (5 atoms, 1,215 k-points, bands at 411 k-points, spin-polarised): 17 s on 16 vCPUs (AMD EPYC).", "r²SCAN single point with density of states (5 atoms, 360 k-points, 2,880-point k-mesh for the density of states, spin-polarised): 13 s on 16 vCPUs (AMD EPYC).", "r²SCAN+SOC single point with density of states (5 atoms, 360 k-points, 2,880-point k-mesh for the density of states): 24 s on 16 vCPUs (AMD EPYC).", "Together these used 40 vCPU-minutes."]}}